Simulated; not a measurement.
{"formula": "LaAs3S6", "space_group": "P2_1/m", "property": "effective masses", "method": {"name": "r²SCAN+rVV10 without spin–orbit coupling or phonons, as the bare bands' conductivity masses, averaged over each edge's carriers at 300 K", "program": "The DFT code and BoltzTraP2 26.3.1", "known_error": "In our tests against HSE06 with spin–orbit coupling, r²SCAN's mean masses were 8% off for the electrons of 12 semiconductors and 13% off for the holes of nine, which were mostly too light."}, "notes": ["A carrier's mass is the harmonic mean over directions.", "The distance to the next band is the least at one k-point, among the states within 0.1 eV of the edge.", "Coordinates of k are in the reciprocal axes of the conventional cell."], "caution": "The crystal's structure or ground state is in some doubt; see the notes after the results.", "structure": {"cell": {"a": 11.484, "b": 3.702, "c": 11.493, "beta": 107.48}, "sites": [["La", "2e", 0.1899, 0.25, 0.037], ["As", "2e", 0.3384, 0.25, 0.4563], ["As", "2e", 0.6128, 0.25, 0.1423], ["As", "2e", 0.9381, 0.25, 0.6994], ["S", "2e", 0.1354, 0.25, 0.4564], ["S", "2e", 0.2494, 0.25, 0.7958], ["S", "2e", 0.597, 0.25, 0.4084], ["S", "2e", 0.6069, 0.25, 0.9422], ["S", "2e", 0.764, 0.25, 0.751], ["S", "2e", 0.9744, 0.25, 0.1248]], "relaxed_in": "r²SCAN+rVV10", "starting_structure": "a calculated one from the Open Quantum Materials Database"}, "values": {"electron_mass_mₑ": 0.53, "electron_masses_by_direction_mₑ": {"along b": 0.19, "at 18° from the normal to the ab plane": 5.0, "at 18° from a": 18}, "electron_density_of_states_mass_mₑ": 1.9, "effective_density_of_conduction_states_at_300_K_per_cm3": 6.8e+19, "conduction_bottom_at": "zone-boundary point k = (0.5, 0, 0)", "distance_to_the_next_conduction_band_eV": 0.16, "hole_mass_mₑ": 1.9, "hole_masses_by_direction_mₑ": {"at 8° from the normal to the ab plane": 1.5, "along b": 1.7, "at 8° from a": 3.1}, "hole_density_of_states_mass_mₑ": 2.9, "effective_density_of_valence_states_at_300_K_per_cm3": 1.2e+20, "valence_top_at": "near k = (0.24, 0, 0.4)", "distance_to_the_next_valence_band_eV": 0.02}, "ground_state": {"method": "r²SCAN+rVV10", "program": "dft", "energy_above_hull_meV_per_atom": 79, "magnetic_order": "none"}, "notes_on_the_results": {"notes": ["The remaining notes are on the crystal's structure and ground state.", "At its size, the gap in r²SCAN+rVV10 is typically 20 to 40% too narrow, by our tests, and can be under half the real one."]}, "run_times": {"this_property": ["r²SCAN+rVV10 single point with band energies, 7 runs (20 atoms, 56 k-points): from 9 s (bands at 2 k-points) to 42 s (bands at 320 k-points) on 16 vCPUs (AMD EPYC), summing to 3.0 min.", "BoltzTraP2, band interpolation and Boltzmann transport (20 atoms, 6 bands, 642 irreducible k-points): 16 s on 4 vCPUs (AMD EPYC).", "Together these used 49 vCPU-minutes."]}}